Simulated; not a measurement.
{"series": "on hydroxylated β-Ga₂O₃(010), with 5.8 terminal OH and 5.8 bridging OH per nm²: HY replaces a surface OH with Y, releasing H₂O", "what_changes": "the molecule HY", "about": "These values are gathered from the members' own records, and the series may have further members that aren't given here. A pair of members is compared in the methods that have both. The methods disagree on it if two put it in opposite orders, each by more than any stated margin, and it's otherwise too close to tell if one is within that margin. Signs are counted likewise. A percentage is null where the mean size is within the margin. Agreement between methods doesn't show that they're right.", "quantities": [{"quantity": "the barrier from the lowest earlier minimum on the surface to the saddle, in eV", "methods_and_checks": ["Plane-wave PAW DFT on slabs in the DFT code, with no zero-point terms. A learned potential proposed the structures, r²SCAN+rVV10 converged them, and any other method is a single point on those. This sort of step hasn't been checked against measurements. Where 17 of our saddles' energies from the gas were set against experiments, mostly for small molecules on silicon and metals, r²SCAN+rVV10 was off by 0.38 eV on average (70% of their mean size), and too low in 16. On the same structures the error was 0.30 eV (55%) in rev-vdW-DF2, 0.28 eV (51%) in RPBE. RPBE has no dispersion term, so can put a state that dispersion binds, as it does a large adsorbed molecule, far too high. The methods' agreement is therefore also counted without it."], "members": [{"member": "AcOH", "r²SCAN+rVV10": 0.0, "HSE06-D3(BJ)": 0.0, "rev-vdW-DF2": 0.0, "RPBE": 0.02, "ωB97M-V": 0.02}, {"member": "CF₃COOH", "note": "A path with no barrier was found."}, {"member": "EtOH", "note": "Its own record lists a doubt. It counts from the gas bound at another site.", "r²SCAN+rVV10": 0.74, "HSE06-D3(BJ)": 0.69, "rev-vdW-DF2": 0.65, "RPBE": 0.59, "ωB97M-V": 0.84}, {"member": "EtSH", "note": "Its own record lists a doubt. It counts from the gas bound at another site.", "r²SCAN+rVV10": 0.45, "HSE06-D3(BJ)": 0.46, "rev-vdW-DF2": 0.39, "RPBE": 0.36, "ωB97M-V": 0.6}, {"member": "HCOOH", "note": "A path with no barrier was found."}, {"member": "H₂O₂", "note": "Its own record lists a doubt. It counts from the gas bound at another site. Its largest rise ends at a product far above its lowest.", "r²SCAN+rVV10": 0.54, "HSE06-D3(BJ)": 0.51, "rev-vdW-DF2": 0.47, "RPBE": 0.41, "ωB97M-V": 0.61}, {"member": "H₂S", "note": "Its own record lists a doubt. It counts from the gas bound at another site.", "r²SCAN+rVV10": 0.36, "HSE06-D3(BJ)": 0.37, "rev-vdW-DF2": 0.35, "RPBE": 0.35, "ωB97M-V": 0.48}, {"member": "MeOH", "note": "Its own record lists a doubt. It counts from the gas bound at another site.", "r²SCAN+rVV10": 0.71, "HSE06-D3(BJ)": 0.67, "rev-vdW-DF2": 0.63, "RPBE": 0.62, "ωB97M-V": 0.82}, {"member": "MeSO₃H", "note": "A path with no barrier was found."}, {"member": "NH₃", "note": "Its own record lists a doubt. It counts from the gas bound at another site.", "r²SCAN+rVV10": 1.12, "HSE06-D3(BJ)": 1.08, "rev-vdW-DF2": 1.03, "RPBE": 0.99, "ωB97M-V": 1.19}, {"member": "N₂H₄", "note": "Its own record lists a doubt. It counts from the gas bound at another site. Its largest rise ends at a product far above its lowest.", "r²SCAN+rVV10": 1.15, "HSE06-D3(BJ)": 1.11, "rev-vdW-DF2": 1.08, "RPBE": 1.09, "ωB97M-V": 1.23}, {"member": "aniline", "note": "Its own record lists a doubt. It counts from the gas bound at another site.", "r²SCAN+rVV10": 1.04, "HSE06-D3(BJ)": 1.01, "rev-vdW-DF2": 1.0, "RPBE": 1.06, "ωB97M-V": 1.13}, {"member": "phenol", "note": "Its own record lists a doubt. It counts from the gas bound at another site.", "r²SCAN+rVV10": 0.61, "HSE06-D3(BJ)": 0.59, "rev-vdW-DF2": 0.57, "RPBE": 0.62, "ωB97M-V": 0.7}, {"member": "tBuOH", "note": "Its own record lists a doubt. It counts from the gas bound at another site.", "r²SCAN+rVV10": 0.9, "HSE06-D3(BJ)": 0.83, "rev-vdW-DF2": 0.82, "RPBE": 0.71, "ωB97M-V": 0.94}], "agreement": {"margin": 0.03, "all methods but RPBE": {"on_each_member's_sign": {"agree": 10, "disagree": 0, "too_close_to_tell": 1}, "on_each_pair's_order": {"agree": 51, "disagree": 0, "too_close_to_tell": 4}}, "all methods": {"on_each_member's_sign": {"agree": 10, "disagree": 0, "too_close_to_tell": 1}, "on_each_pair's_order": {"agree": 47, "disagree": 1, "too_close_to_tell": 7}}, "HSE06-D3(BJ) against r²SCAN+rVV10": {"on_each_member's_sign": {"agree": 10, "disagree": 0, "too_close_to_tell": 1}, "on_each_pair's_order": {"agree": 53, "disagree": 0, "too_close_to_tell": 2}, "mean_difference": -0.0273, "mean_absolute_difference_as_percent_of_the_mean_size": 4.5, "mean_absolute_difference_in_changes_between_members_as_percent_of_their_mean_size": 7.1}, "rev-vdW-DF2 against r²SCAN+rVV10": {"on_each_member's_sign": {"agree": 10, "disagree": 0, "too_close_to_tell": 1}, "on_each_pair's_order": {"agree": 52, "disagree": 0, "too_close_to_tell": 3}, "mean_difference": -0.0573, "mean_absolute_difference_as_percent_of_the_mean_size": 8.3, "mean_absolute_difference_in_changes_between_members_as_percent_of_their_mean_size": 8.6}, "ωB97M-V against r²SCAN+rVV10": {"on_each_member's_sign": {"agree": 10, "disagree": 0, "too_close_to_tell": 1}, "on_each_pair's_order": {"agree": 52, "disagree": 0, "too_close_to_tell": 3}, "mean_difference": 0.0855, "mean_absolute_difference_as_percent_of_the_mean_size": 12.3, "mean_absolute_difference_in_changes_between_members_as_percent_of_their_mean_size": 10.2}, "RPBE against r²SCAN+rVV10": {"on_each_member's_sign": {"agree": 10, "disagree": 0, "too_close_to_tell": 1}, "on_each_pair's_order": {"agree": 48, "disagree": 1, "too_close_to_tell": 6}, "mean_difference": -0.0727, "mean_absolute_difference_as_percent_of_the_mean_size": 11.8, "mean_absolute_difference_in_changes_between_members_as_percent_of_their_mean_size": 21.2}}}, {"quantity": "the largest rise on the whole way from the reactants to the products, any desorption included, in eV", "methods_and_checks": ["Plane-wave PAW DFT on slabs in the DFT code, with no zero-point terms. A learned potential proposed the structures, r²SCAN+rVV10 converged them, and any other method is a single point on those. This sort of step hasn't been checked against measurements. Where 17 of our saddles' energies from the gas were set against experiments, mostly for small molecules on silicon and metals, r²SCAN+rVV10 was off by 0.38 eV on average (70% of their mean size), and too low in 16. On the same structures the error was 0.30 eV (55%) in rev-vdW-DF2, 0.28 eV (51%) in RPBE. RPBE has no dispersion term, so can put a state that dispersion binds, as it does a large adsorbed molecule, far too high. The methods' agreement is therefore also counted without it."], "members": [{"member": "AcOH", "r²SCAN+rVV10": 0.73, "HSE06-D3(BJ)": 0.64, "rev-vdW-DF2": 0.6, "RPBE": 0.03, "ωB97M-V": 0.6}, {"member": "CF₃COOH", "note": "A path with no barrier was found. The rise from the adsorbed complex is unknown."}, {"member": "EtOH", "note": "Its own record lists a doubt. It counts from the gas bound at another site.", "r²SCAN+rVV10": 1.03, "HSE06-D3(BJ)": 0.85, "rev-vdW-DF2": 0.81, "RPBE": 0.59, "ωB97M-V": 0.98}, {"member": "EtSH", "note": "Its own record lists a doubt. It counts from the gas bound at another site.", "r²SCAN+rVV10": 0.69, "HSE06-D3(BJ)": 0.5, "rev-vdW-DF2": 0.5, "RPBE": 0.58, "ωB97M-V": 0.6}, {"member": "HCOOH", "note": "A path with no barrier was found. The rise from the adsorbed complex is unknown."}, {"member": "H₂O₂", "note": "Its own record lists a doubt. It counts from the gas bound at another site. Its largest rise ends at a product far above its lowest.", "r²SCAN+rVV10": 1.58, "HSE06-D3(BJ)": 1.4, "rev-vdW-DF2": 1.37, "RPBE": 0.8, "ωB97M-V": 1.51}, {"member": "H₂S", "note": "Its own record lists a doubt.", "r²SCAN+rVV10": 0.54, "HSE06-D3(BJ)": 0.41, "rev-vdW-DF2": 0.41, "RPBE": 0.47, "ωB97M-V": 0.48}, {"member": "MeOH", "note": "Its own record lists a doubt. It counts from the gas bound at another site.", "r²SCAN+rVV10": 1.04, "HSE06-D3(BJ)": 0.87, "rev-vdW-DF2": 0.82, "RPBE": 0.62, "ωB97M-V": 1.0}, {"member": "MeSO₃H", "note": "A path with no barrier was found. The rise from the adsorbed complex is unknown."}, {"member": "NH₃", "note": "Its own record lists a doubt. It counts from the gas bound at another site.", "r²SCAN+rVV10": 1.51, "HSE06-D3(BJ)": 1.36, "rev-vdW-DF2": 1.28, "RPBE": 0.99, "ωB97M-V": 1.47}, {"member": "N₂H₄", "note": "Its own record lists a doubt. It counts from the gas bound at another site. Its largest rise ends at a product far above its lowest.", "r²SCAN+rVV10": 2.2, "HSE06-D3(BJ)": 2.04, "rev-vdW-DF2": 2.01, "RPBE": 1.43, "ωB97M-V": 2.12}, {"member": "aniline", "note": "Its own record lists a doubt. It counts from the gas bound at another site.", "r²SCAN+rVV10": 1.57, "HSE06-D3(BJ)": 1.39, "rev-vdW-DF2": 1.36, "RPBE": 1.06, "ωB97M-V": 1.5}, {"member": "phenol", "note": "Its own record lists a doubt. It counts from the gas bound at another site.", "r²SCAN+rVV10": 0.92, "HSE06-D3(BJ)": 0.77, "rev-vdW-DF2": 0.75, "RPBE": 0.71, "ωB97M-V": 0.88}, {"member": "tBuOH", "note": "Its own record lists a doubt. It counts from the gas bound at another site.", "r²SCAN+rVV10": 1.01, "HSE06-D3(BJ)": 0.86, "rev-vdW-DF2": 0.82, "RPBE": 0.99, "ωB97M-V": 0.94}], "agreement": {"margin": 0.03, "all methods but RPBE": {"on_each_member's_sign": {"agree": 11, "disagree": 0}, "on_each_pair's_order": {"agree": 49, "disagree": 0, "too_close_to_tell": 6}}, "all methods": {"on_each_member's_sign": {"agree": 10, "disagree": 0, "too_close_to_tell": 1}, "on_each_pair's_order": {"agree": 42, "disagree": 8, "too_close_to_tell": 5}}, "HSE06-D3(BJ) against r²SCAN+rVV10": {"on_each_member's_sign": {"agree": 11, "disagree": 0}, "on_each_pair's_order": {"agree": 50, "disagree": 0, "too_close_to_tell": 5}, "mean_difference": -0.157, "mean_absolute_difference_as_percent_of_the_mean_size": 13.5, "mean_absolute_difference_in_changes_between_members_as_percent_of_their_mean_size": 5.6}, "rev-vdW-DF2 against r²SCAN+rVV10": {"on_each_member's_sign": {"agree": 11, "disagree": 0}, "on_each_pair's_order": {"agree": 51, "disagree": 0, "too_close_to_tell": 4}, "mean_difference": -0.19, "mean_absolute_difference_as_percent_of_the_mean_size": 16.3, "mean_absolute_difference_in_changes_between_members_as_percent_of_their_mean_size": 6.9}, "ωB97M-V against r²SCAN+rVV10": {"on_each_member's_sign": {"agree": 11, "disagree": 0}, "on_each_pair's_order": {"agree": 49, "disagree": 0, "too_close_to_tell": 6}, "mean_difference": -0.0673, "mean_absolute_difference_as_percent_of_the_mean_size": 5.8, "mean_absolute_difference_in_changes_between_members_as_percent_of_their_mean_size": 5.3}, "RPBE against r²SCAN+rVV10": {"on_each_member's_sign": {"agree": 10, "disagree": 0, "too_close_to_tell": 1}, "on_each_pair's_order": {"agree": 43, "disagree": 6, "too_close_to_tell": 6}, "mean_difference": -0.414, "mean_absolute_difference_as_percent_of_the_mean_size": 35.5, "mean_absolute_difference_in_changes_between_members_as_percent_of_their_mean_size": 58.2}}}, {"quantity": "the saddle's energy from the gas, in eV", "methods_and_checks": ["Plane-wave PAW DFT on slabs in the DFT code, with no zero-point terms. A learned potential proposed the structures, r²SCAN+rVV10 converged them, and any other method is a single point on those. This sort of step hasn't been checked against measurements. Where 17 of our saddles' energies from the gas were set against experiments, mostly for small molecules on silicon and metals, r²SCAN+rVV10 was off by 0.38 eV on average (70% of their mean size), and too low in 16. On the same structures the error was 0.30 eV (55%) in rev-vdW-DF2, 0.28 eV (51%) in RPBE. RPBE has no dispersion term, so can put a state that dispersion binds, as it does a large adsorbed molecule, far too high. The methods' agreement is therefore also counted without it."], "members": [{"member": "AcOH", "r²SCAN+rVV10": -1.37, "HSE06-D3(BJ)": -1.23, "rev-vdW-DF2": -1.13, "RPBE": -0.24, "ωB97M-V": -1.27}, {"member": "CF₃COOH", "note": "A path with no barrier was found."}, {"member": "EtOH", "note": "Its own record lists a doubt.", "r²SCAN+rVV10": -0.37, "HSE06-D3(BJ)": -0.26, "rev-vdW-DF2": -0.23, "RPBE": 0.58, "ωB97M-V": -0.26}, {"member": "EtSH", "note": "Its own record lists a doubt.", "r²SCAN+rVV10": -0.43, "HSE06-D3(BJ)": -0.37, "rev-vdW-DF2": -0.33, "RPBE": 0.58, "ωB97M-V": -0.22}, {"member": "HCOOH", "note": "A path with no barrier was found."}, {"member": "H₂O₂", "note": "Its own record lists a doubt. Its largest rise ends at a product far above its lowest.", "r²SCAN+rVV10": -0.69, "HSE06-D3(BJ)": -0.47, "rev-vdW-DF2": -0.53, "RPBE": 0.09, "ωB97M-V": -0.5}, {"member": "H₂S", "note": "Its own record lists a doubt.", "r²SCAN+rVV10": -0.25, "HSE06-D3(BJ)": -0.22, "rev-vdW-DF2": -0.16, "RPBE": 0.47, "ωB97M-V": -0.05}, {"member": "MeOH", "note": "Its own record lists a doubt.", "r²SCAN+rVV10": -0.33, "HSE06-D3(BJ)": -0.21, "rev-vdW-DF2": -0.19, "RPBE": 0.56, "ωB97M-V": -0.21}, {"member": "MeSO₃H", "note": "A path with no barrier was found."}, {"member": "NH₃", "note": "Its own record lists a doubt.", "r²SCAN+rVV10": -0.08, "HSE06-D3(BJ)": -0.01, "rev-vdW-DF2": 0.0, "RPBE": 0.57, "ωB97M-V": 0.05}, {"member": "N₂H₄", "note": "Its own record lists a doubt. Its largest rise ends at a product far above its lowest.", "r²SCAN+rVV10": -0.41, "HSE06-D3(BJ)": -0.29, "rev-vdW-DF2": -0.28, "RPBE": 0.58, "ωB97M-V": -0.24}, {"member": "aniline", "note": "Its own record lists a doubt.", "r²SCAN+rVV10": -0.31, "HSE06-D3(BJ)": -0.3, "rev-vdW-DF2": -0.16, "RPBE": 0.98, "ωB97M-V": -0.21}, {"member": "phenol", "note": "Its own record lists a doubt.", "r²SCAN+rVV10": -0.5, "HSE06-D3(BJ)": -0.45, "rev-vdW-DF2": -0.33, "RPBE": 0.71, "ωB97M-V": -0.43}, {"member": "tBuOH", "note": "Its own record lists a doubt.", "r²SCAN+rVV10": -0.21, "HSE06-D3(BJ)": -0.12, "rev-vdW-DF2": -0.06, "RPBE": 0.99, "ωB97M-V": -0.13}], "agreement": {"margin": 0.03, "all methods but RPBE": {"on_each_member's_sign": {"agree": 10, "disagree": 1}, "on_each_pair's_order": {"agree": 41, "disagree": 3, "too_close_to_tell": 11}}, "all methods": {"on_each_member's_sign": {"agree": 1, "disagree": 10}, "on_each_pair's_order": {"agree": 25, "disagree": 17, "too_close_to_tell": 13}}, "HSE06-D3(BJ) against r²SCAN+rVV10": {"on_each_member's_sign": {"agree": 10, "disagree": 0, "too_close_to_tell": 1}, "on_each_pair's_order": {"agree": 48, "disagree": 1, "too_close_to_tell": 6}, "mean_difference": 0.0927, "mean_absolute_difference_as_percent_of_the_mean_size": 20.6, "mean_absolute_difference_in_changes_between_members_as_percent_of_their_mean_size": 19.7}, "rev-vdW-DF2 against r²SCAN+rVV10": {"on_each_member's_sign": {"agree": 10, "disagree": 0, "too_close_to_tell": 1}, "on_each_pair's_order": {"agree": 50, "disagree": 0, "too_close_to_tell": 5}, "mean_difference": 0.141, "mean_absolute_difference_as_percent_of_the_mean_size": 31.3, "mean_absolute_difference_in_changes_between_members_as_percent_of_their_mean_size": 14.3}, "ωB97M-V against r²SCAN+rVV10": {"on_each_member's_sign": {"agree": 10, "disagree": 1}, "on_each_pair's_order": {"agree": 46, "disagree": 2, "too_close_to_tell": 7}, "mean_difference": 0.135, "mean_absolute_difference_as_percent_of_the_mean_size": 29.9, "mean_absolute_difference_in_changes_between_members_as_percent_of_their_mean_size": 17.1}, "RPBE against r²SCAN+rVV10": {"on_each_member's_sign": {"agree": 1, "disagree": 10}, "on_each_pair's_order": {"agree": 30, "disagree": 13, "too_close_to_tell": 12}, "mean_difference": 0.984, "mean_absolute_difference_as_percent_of_the_mean_size": 218.6, "mean_absolute_difference_in_changes_between_members_as_percent_of_their_mean_size": 73.7}}}, {"quantity": "the adsorption energy, in eV", "methods_and_checks": ["Plane-wave PAW DFT on slabs in the DFT code, with no zero-point terms. A learned potential proposed the structures, r²SCAN+rVV10 converged them, and any other method is a single point on those. This sort of step hasn't been checked against measurements. Where 17 of our saddles' energies from the gas were set against experiments, mostly for small molecules on silicon and metals, r²SCAN+rVV10 was off by 0.38 eV on average (70% of their mean size), and too low in 16. On the same structures the error was 0.30 eV (55%) in rev-vdW-DF2, 0.28 eV (51%) in RPBE. RPBE has no dispersion term, so can put a state that dispersion binds, as it does a large adsorbed molecule, far too high. The methods' agreement is therefore also counted without it."], "members": [{"member": "AcOH", "r²SCAN+rVV10": -1.37, "HSE06-D3(BJ)": -1.23, "rev-vdW-DF2": -1.13, "RPBE": -0.26, "ωB97M-V": -1.28}, {"member": "CF₃COOH", "r²SCAN+rVV10": -1.09, "HSE06-D3(BJ)": -1.02, "rev-vdW-DF2": -0.97, "RPBE": -0.35, "ωB97M-V": -0.97}, {"member": "EtOH", "note": "Its own record lists a doubt.", "r²SCAN+rVV10": -1.11, "HSE06-D3(BJ)": -0.95, "rev-vdW-DF2": -0.88, "RPBE": -0.01, "ωB97M-V": -1.1}, {"member": "EtSH", "note": "Its own record lists a doubt.", "r²SCAN+rVV10": -0.88, "HSE06-D3(BJ)": -0.83, "rev-vdW-DF2": -0.72, "RPBE": 0.23, "ωB97M-V": -0.81}, {"member": "HCOOH", "r²SCAN+rVV10": -1.18, "HSE06-D3(BJ)": -1.04, "rev-vdW-DF2": -0.96, "RPBE": -0.14, "ωB97M-V": -1.07}, {"member": "H₂O₂", "note": "Its own record lists a doubt. Its largest rise ends at a product far above its lowest.", "r²SCAN+rVV10": -1.23, "HSE06-D3(BJ)": -0.98, "rev-vdW-DF2": -1.0, "RPBE": -0.2, "ωB97M-V": -1.11}, {"member": "H₂S", "note": "Its own record lists a doubt.", "r²SCAN+rVV10": -0.62, "HSE06-D3(BJ)": -0.59, "rev-vdW-DF2": -0.51, "RPBE": 0.12, "ωB97M-V": -0.52}, {"member": "MeOH", "note": "Its own record lists a doubt.", "r²SCAN+rVV10": -1.04, "HSE06-D3(BJ)": -0.88, "rev-vdW-DF2": -0.82, "RPBE": -0.06, "ωB97M-V": -1.03}, {"member": "MeSO₃H", "r²SCAN+rVV10": -1.15, "HSE06-D3(BJ)": -1.07, "rev-vdW-DF2": -0.93, "RPBE": 0.11, "ωB97M-V": -1.08}, {"member": "NH₃", "note": "Its own record lists a doubt.", "r²SCAN+rVV10": -1.2, "HSE06-D3(BJ)": -1.09, "rev-vdW-DF2": -1.03, "RPBE": -0.42, "ωB97M-V": -1.14}, {"member": "N₂H₄", "note": "Its own record lists a doubt. Its largest rise ends at a product far above its lowest.", "r²SCAN+rVV10": -1.56, "HSE06-D3(BJ)": -1.4, "rev-vdW-DF2": -1.36, "RPBE": -0.51, "ωB97M-V": -1.48}, {"member": "aniline", "note": "Its own record lists a doubt.", "r²SCAN+rVV10": -1.35, "HSE06-D3(BJ)": -1.31, "rev-vdW-DF2": -1.17, "RPBE": -0.08, "ωB97M-V": -1.35}, {"member": "phenol", "note": "Its own record lists a doubt.", "r²SCAN+rVV10": -1.12, "HSE06-D3(BJ)": -1.03, "rev-vdW-DF2": -0.9, "RPBE": 0.09, "ωB97M-V": -1.13}, {"member": "tBuOH", "note": "Its own record lists a doubt.", "r²SCAN+rVV10": -1.11, "HSE06-D3(BJ)": -0.95, "rev-vdW-DF2": -0.88, "RPBE": 0.27, "ωB97M-V": -1.07}], "agreement": {"margin": 0.03, "all methods but RPBE": {"on_each_member's_sign": {"agree": 14, "disagree": 0}, "on_each_pair's_order": {"agree": 64, "disagree": 11, "too_close_to_tell": 16}}, "all methods": {"on_each_member's_sign": {"agree": 8, "disagree": 5, "too_close_to_tell": 1}, "on_each_pair's_order": {"agree": 48, "disagree": 28, "too_close_to_tell": 15}}, "HSE06-D3(BJ) against r²SCAN+rVV10": {"on_each_member's_sign": {"agree": 14, "disagree": 0}, "on_each_pair's_order": {"agree": 71, "disagree": 4, "too_close_to_tell": 16}, "mean_difference": 0.117, "mean_absolute_difference_as_percent_of_the_mean_size": 10.2, "mean_absolute_difference_in_changes_between_members_as_percent_of_their_mean_size": 28.9}, "rev-vdW-DF2 against r²SCAN+rVV10": {"on_each_member's_sign": {"agree": 14, "disagree": 0}, "on_each_pair's_order": {"agree": 77, "disagree": 1, "too_close_to_tell": 13}, "mean_difference": 0.196, "mean_absolute_difference_as_percent_of_the_mean_size": 17.2, "mean_absolute_difference_in_changes_between_members_as_percent_of_their_mean_size": 19.1}, "ωB97M-V against r²SCAN+rVV10": {"on_each_member's_sign": {"agree": 14, "disagree": 0}, "on_each_pair's_order": {"agree": 70, "disagree": 2, "too_close_to_tell": 19}, "mean_difference": 0.0621, "mean_absolute_difference_as_percent_of_the_mean_size": 5.6, "mean_absolute_difference_in_changes_between_members_as_percent_of_their_mean_size": 22.0}, "RPBE against r²SCAN+rVV10": {"on_each_member's_sign": {"agree": 8, "disagree": 5, "too_close_to_tell": 1}, "on_each_pair's_order": {"agree": 60, "disagree": 17, "too_close_to_tell": 14}, "mean_difference": 1.06, "mean_absolute_difference_as_percent_of_the_mean_size": 92.4, "mean_absolute_difference_in_changes_between_members_as_percent_of_their_mean_size": 94.0}}}, {"quantity": "the reaction energy, in eV", "methods_and_checks": ["Plane-wave PAW DFT on slabs in the DFT code, with no zero-point terms. A learned potential proposed the structures, r²SCAN+rVV10 converged them, and any other method is a single point on those. This sort of step hasn't been checked against measurements. Where 17 of our saddles' energies from the gas were set against experiments, mostly for small molecules on silicon and metals, r²SCAN+rVV10 was off by 0.38 eV on average (70% of their mean size), and too low in 16. On the same structures the error was 0.30 eV (55%) in rev-vdW-DF2, 0.28 eV (51%) in RPBE. RPBE has no dispersion term, so can put a state that dispersion binds, as it does a large adsorbed molecule, far too high. The methods' agreement is therefore also counted without it."], "members": [{"member": "AcOH", "r²SCAN+rVV10": -0.64, "HSE06-D3(BJ)": -0.59, "rev-vdW-DF2": -0.53, "RPBE": -0.25, "ωB97M-V": -0.68}, {"member": "CF₃COOH", "r²SCAN+rVV10": -0.67, "HSE06-D3(BJ)": -0.61, "rev-vdW-DF2": -0.55, "RPBE": -0.27, "ωB97M-V": -0.7}, {"member": "EtOH", "note": "Its own record lists a doubt.", "r²SCAN+rVV10": -0.09, "HSE06-D3(BJ)": -0.1, "rev-vdW-DF2": -0.07, "RPBE": 0.33, "ωB97M-V": -0.11}, {"member": "EtSH", "note": "Its own record lists a doubt. In RPBE another of its products lies lower.", "r²SCAN+rVV10": -0.3, "HSE06-D3(BJ)": -0.44, "rev-vdW-DF2": -0.3, "RPBE": 0.14, "ωB97M-V": -0.34}, {"member": "HCOOH", "r²SCAN+rVV10": -0.57, "HSE06-D3(BJ)": -0.51, "rev-vdW-DF2": -0.46, "RPBE": -0.24, "ωB97M-V": -0.6}, {"member": "H₂O₂", "note": "Its own record lists a doubt. Its largest rise ends at a product far above its lowest.", "r²SCAN+rVV10": -0.2, "HSE06-D3(BJ)": -0.1, "rev-vdW-DF2": -0.14, "RPBE": 0.0, "ωB97M-V": -0.19}, {"member": "H₂S", "note": "Its own record lists a doubt.", "r²SCAN+rVV10": -0.15, "HSE06-D3(BJ)": -0.31, "rev-vdW-DF2": -0.15, "RPBE": -0.09, "ωB97M-V": -0.18}, {"member": "MeOH", "note": "Its own record lists a doubt.", "r²SCAN+rVV10": 0.0, "HSE06-D3(BJ)": -0.01, "rev-vdW-DF2": 0.0, "RPBE": 0.22, "ωB97M-V": -0.03}, {"member": "MeSO₃H", "r²SCAN+rVV10": -0.9, "HSE06-D3(BJ)": -1.02, "rev-vdW-DF2": -0.77, "RPBE": -0.28, "ωB97M-V": -1.01}, {"member": "NH₃", "note": "Its own record lists a doubt.", "r²SCAN+rVV10": 0.31, "HSE06-D3(BJ)": 0.27, "rev-vdW-DF2": 0.24, "RPBE": 0.31, "ωB97M-V": 0.33}, {"member": "N₂H₄", "note": "Its own record lists a doubt. Its largest rise ends at a product far above its lowest.", "r²SCAN+rVV10": 0.12, "HSE06-D3(BJ)": 0.1, "rev-vdW-DF2": 0.08, "RPBE": 0.32, "ωB97M-V": 0.11}, {"member": "aniline", "note": "Its own record lists a doubt. In RPBE another of its products lies lower.", "r²SCAN+rVV10": 0.15, "HSE06-D3(BJ)": 0.06, "rev-vdW-DF2": 0.17, "RPBE": 0.79, "ωB97M-V": 0.1}, {"member": "phenol", "note": "Its own record lists a doubt. In RPBE another of its products lies lower.", "r²SCAN+rVV10": -0.39, "HSE06-D3(BJ)": -0.43, "rev-vdW-DF2": -0.31, "RPBE": 0.29, "ωB97M-V": -0.46}, {"member": "tBuOH", "note": "Its own record lists a doubt.", "r²SCAN+rVV10": -0.18, "HSE06-D3(BJ)": -0.18, "rev-vdW-DF2": -0.15, "RPBE": 0.46, "ωB97M-V": -0.21}], "agreement": {"margin": 0.03, "all methods but RPBE": {"on_each_member's_sign": {"agree": 13, "disagree": 0, "too_close_to_tell": 1}, "on_each_pair's_order": {"agree": 84, "disagree": 2, "too_close_to_tell": 5}}, "all methods": {"on_each_member's_sign": {"agree": 8, "disagree": 4, "too_close_to_tell": 2}, "on_each_pair's_order": {"agree": 64, "disagree": 15, "too_close_to_tell": 12}}, "HSE06-D3(BJ) against r²SCAN+rVV10": {"on_each_member's_sign": {"agree": 13, "disagree": 0, "too_close_to_tell": 1}, "on_each_pair's_order": {"agree": 84, "disagree": 1, "too_close_to_tell": 6}, "mean_difference": -0.0257, "mean_absolute_difference_as_percent_of_the_mean_size": 19.3, "mean_absolute_difference_in_changes_between_members_as_percent_of_their_mean_size": 22.6}, "rev-vdW-DF2 against r²SCAN+rVV10": {"on_each_member's_sign": {"agree": 13, "disagree": 0, "too_close_to_tell": 1}, "on_each_pair's_order": {"agree": 85, "disagree": 0, "too_close_to_tell": 6}, "mean_difference": 0.0407, "mean_absolute_difference_as_percent_of_the_mean_size": 16.9, "mean_absolute_difference_in_changes_between_members_as_percent_of_their_mean_size": 17.7}, "ωB97M-V against r²SCAN+rVV10": {"on_each_member's_sign": {"agree": 13, "disagree": 0, "too_close_to_tell": 1}, "on_each_pair's_order": {"agree": 86, "disagree": 0, "too_close_to_tell": 5}, "mean_difference": -0.0329, "mean_absolute_difference_as_percent_of_the_mean_size": 11.1, "mean_absolute_difference_in_changes_between_members_as_percent_of_their_mean_size": 8.3}, "RPBE against r²SCAN+rVV10": {"on_each_member's_sign": {"agree": 8, "disagree": 4, "too_close_to_tell": 2}, "on_each_pair's_order": {"agree": 65, "disagree": 13, "too_close_to_tell": 13}, "mean_difference": 0.374, "mean_absolute_difference_as_percent_of_the_mean_size": 112.2, "mean_absolute_difference_in_changes_between_members_as_percent_of_their_mean_size": 62.6}}}]}